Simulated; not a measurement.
{"formula": "Sc3C2", "space_group": "R-3c", "property": "relaxed structure and formation energy", "method": {"name": "r²SCAN", "program": "dft", "known_error": "On alloys and other crystals with few anions or none in our tests, it missed measured formation enthalpies by 0.05 eV per atom and volumes by 1.5% on average. Its competing phases and elements may have used any of our builds. Put on one zero, their energies agreed within 0.13 meV per atom in nine of ten, but about one magnetic run in fifty ended in another state."}, "notes": ["A learned potential took the relaxation's first steps, and DFT finished it. No distortion of lower symmetry was looked for, except any that an order of spins or orbitals brings, so the crystal may be unstable against one.", "The hull is built from a list of measured and predicted phases of these elements, in the same method. Most of those were relaxed by a learned potential and then loosely by DFT, which in a few left the potential's cell as it was.", "In our tests the cohesive energies of 22 transition metals missed by 0.4 eV per atom on average, and a compound carries its elements' errors in proportion.", "The states at the Fermi level are averaged over about 0.1 eV.", "The formation energy is relative to hcp Sc (ferromagnetic in r²SCAN, unlike the real metal; the moments lower that metal by about 40 meV per Sc atom) and graphite."], "caution": "Some of these results are doubtful; see the notes after them.", "structure": {"cell": {"a": 5.719, "c": 16.168}, "sites": [["Sc", "18e", 0.3105, 0, 0.25], ["C", "12c", 0, 0, 0.1544]], "relaxed_in": "r²SCAN", "before_relaxation": {"source": "a calculated one from the Alexandria database", "space_group": "R-3c", "cell": {"a": 5.741, "c": 16.121}, "sites": [["Sc", "18e", 0.3101, 0, 0.25], ["C", "12c", 0, 0, 0.1541]]}}, "values": {"formation_energy_eV_per_atom": -0.549, "energy_above_hull_meV_per_atom": 74, "cohesive_energy_eV_per_atom": 6.01, "band_gap_eV": 0.0, "states_at_fermi_level_per_eV_per_atom": 0.6, "unenhanced_sommerfeld_coefficient_mJ_per_K2_per_mol_of_atoms": 1.41, "density_g_per_cm3": 3.46, "volume_Å3_per_atom": 15.27, "magnetic_order": "ferromagnetic", "kind_of_order_is_decided_in_this_method": false, "net_moment_μB_per_formula_unit": 0.75, "dimensions_of_bonding": 3, "is_polar": false, "nearest_neighbours_Å": {"Sc–C": 2.29}, "neighbours": {"Sc": "4 C (2 at 2.29 and 2 at 2.35 Å) and 12 Sc at 3.08 to 3.42 Å", "C": "6 Sc (3 at 2.29 and 3 at 2.35 Å)"}, "lowest_mixture_of_other_formulas": [{"formula": "Sc4C3", "space_group": "I-43d", "share_of_atoms": 0.7, "formation_energy_eV_per_atom": -0.641, "structure_is_from": "the Materials Project"}, {"formula": "Sc2C", "space_group": "R-3m", "share_of_atoms": 0.3, "formation_energy_eV_per_atom": -0.579, "structure_is_by_analogy": true}], "energy_above_that_mixture_meV_per_atom": 74}, "notes_on_the_results": {"notes": ["Through its 4 C, Sc shares edges with 4 Sc, and corners with 12 Sc (Sc–C–Sc 92 to 169°).", "Another structure of this formula, one from Alexandria in space group P-3m1, lies 48 meV per atom below the crystal. That structure has a formation energy of −0.597 eV per atom and 16.0 Å³ per atom, and is listed with 5 atoms in its primitive cell. On its own mesh of k-points, that structure's gap is zero in r²SCAN.", "The magnetic order is undecided, since the lowest states are too close to rank with confidence. DFT often gives a metal weak moments that the real one lacks, so this one's may not be real."]}, "run_times": {"relaxation_and_ground_state": ["The learned potential PET-MAD, first guess at the structure, which DFT may not use (10 atoms): 16 s on 4 vCPUs (AMD EPYC).", "r²SCAN single point, 7 runs (10 atoms): from 7 s (6×6×6 k-mesh, light settings) to 15 s (6×6×6 k-mesh, spin-polarised, light settings) on 4 vCPUs (AMD EPYC), summing to 83 s.", "r²SCAN single point, 5 runs (spin-polarised): from 8 s to 14 s (both of those: 20 atoms, 108 k-points, light settings) on 16 vCPUs (AMD EPYC), summing to 57 s.", "r²SCAN relaxation, 3 runs (10 atoms): from 7 s (320 k-points, 4 steps) to 20 s (320 k-points, spin-polarised, 5 steps) on 16 vCPUs (AMD EPYC), summing to 35 s.", "r²SCAN single point with band energies, 2 runs (10 atoms, 675 k-points, spin-polarised): 12 s (bands at 18 k-points) and 18 s (bands at 165 k-points) on 16 vCPUs (AMD EPYC).", "Together these used 39 vCPU-minutes."]}}